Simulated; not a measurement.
{"formula": "BeSe", "space_group": "F-43m", "property": "point defect", "of": {"defect": "As on Se's site"}, "method": {"name": "HSE06 supercell at one k-point, with the atoms held where r²SCAN left them after a search in PBEsol, and corrected for its size", "program": "VASP 6.6.1, with our DFT code for the band gap and the permittivities, and pydefect 0.10.1 for the correction", "known_error": "Only two deep acceptors' levels were checked, which were 0.06 and 0.13 eV deeper than measured; it binds localised holes less deeply than our study in r²SCAN, by up to 2 eV in the widest gaps."}, "notes": ["Only the nearest neighbours are listed, so longer bonds may be left out.", "The remaining notes are on the crystal's structure and ground state.", "The gap in r²SCAN is typically 20 to 30% too narrow, by our tests."], "caution": "Some of these results are doubtful; see the notes after them.", "values": {"host_band_gap_eV": 3.49, "stable_charges": [0, -1], "further_charges_may_be_stable": true, "transition_levels": [{"charges": "0/-1", "above_valence_band_eV": 1.0, "below_conduction_band_eV": 2.5}]}, "structure": {"cell": {"a": 5.162}, "sites": [["Be", "4a", 0, 0, 0], ["Se", "4c", 0.25, 0.25, 0.25]], "relaxed_in": "r²SCAN", "starting_structure": "a calculated one from the Materials Project"}, "ground_state": {"method": "r²SCAN", "program": "our DFT code", "energy_above_hull_meV_per_atom": 0, "magnetic_order": "none"}, "notes_on_the_results": {"notes": ["Charges from +3 to −1 were calculated, in a supercell of 54 atoms whose images lie 11.0 Å apart. There, at one mean-value k-point, away from Γ, VASP relaxed 13 defect structures with PBEsol, and then, with r²SCAN, the best at each charge that the defect held. A relaxation stops, often at its first step in the second functional, once it is predicted to gain under 4 meV more in the first or 8 meV in the second, and that gain is counted. One that runs out of steps may have up to 50 meV left. The size correction (after Kumagai and Oba) uses a static permittivity of 7.5.", "VASP then ran HSE06 on three of the defect's structures and on the perfect cell, with the atoms held. Those are the states that were stable in r²SCAN or might become so, and the hybrid hasn't tested any other charge. The valence-band top is the perfect cell's highest level, moved by r²SCAN's step from its k-point to the true top, and the gap of 3.5 eV is HSE06's by our DFT code.", "As the Fermi level rises through the gap, the defect's charge goes from 0 to −1. (0/−1) lies 1.00 eV above the valence-band top and 2.50 eV below the conduction-band bottom. No positive state was found to be stable in the gap (but no starting structure put a second hole into the first one's distortion).", "Counting from the valence-band top, the study from r²SCAN's energies, in the same gap, has (0/−1) at 1.29 eV. That study's energy at a charge of 0 isn't plain r²SCAN's, whose self-interaction tends to spread a carrier. The trapped hole's energy is taken from its orbital, as calculated in the same structure without that carrier.", "At a charge of −1, it has 4 Be at 2.17 Å, where Se had 4 Be at 2.24 Å. At a charge of 0, with one unpaired electron and 38% of the atoms' spin on one As, it has 4 Be at 2.19 to 2.33 Å, where Se had 4 Be at 2.24 Å.", "With self-interaction taken out, the study in r²SCAN traps a hole 1.29 eV from the valence-band top, at a charge of 0. Methods can differ by half an eV or more on such a carrier, even on one structure.", "HSE06 often makes so wide a gap too narrow, by a few tenths of an eV or, in the widest, by over 2 eV, so levels may lie further from one edge or both than is given, and one just inside the true gap may be missed."]}, "run_times": {"this_property": ["Our DFT code, r²SCAN single point (2 atoms, 7×7×7 k-mesh): 6 s on 4 vCPUs (Intel Xeon).", "Our DFT code, HSE06 single point with band energies (2 atoms, 5×5×5 k-mesh, bands at 2 k-points): 7 s on 16 vCPUs (Intel Xeon).", "Our DFT code, r²SCAN single point with band energies (2 atoms, 8×8×8 k-mesh, bands at 4 k-points): 5 s on 4 vCPUs (Intel Xeon).", "Our DFT code, r²SCAN DFPT Γ-point phonons, permittivity and Born charges with their ground state (2 atoms, 7×7×7 k-mesh, 7×7×7 k-mesh for the density and further k-points of its own for the field's response): 4 s on 4 vCPUs (AMD EPYC).", "pydefect, finite-size charge corrections, 22 runs: 1 to 3 s each on 4 vCPUs (AMD EPYC), summing to 46 s.", "Its runs, timed or not, include those on the perfect crystal, and the semilocal search for the defect's structures."]}}